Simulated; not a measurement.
{"formula": "Y2FeNiSi4", "space_group": "Amm2", "property": "magnetic moments under pressure", "method": {"name": "r²SCAN, from cells of slightly less and more volume with the shape and atoms relaxed, at 0 K", "program": "dft", "known_error": "In our tests of r²SCAN on three strongly magnetic metals, the net moment's fall with pressure was within 12% of the measured one in two of them, but three times too small in YFe₂, and in 29 crystals whose d ln m/d ln V was 1 or more, another meta-GGA found no magnetic order in half, and typically differed by a factor of two in the rest."}, "notes": ["The remaining notes are on the crystal's structure and ground state.", "r²SCAN puts the magnetic metals Cr, Fe and Co too low in energy beside many of their compounds, so one that has been made can seem unstable, most of all where that element is among its competing phases.", "r²SCAN can give a metal moments that are too large, or that the real one lacks, and can choose the wrong order."], "caution": "Some of these results are doubtful; see the notes after them.", "structure": {"cell": {"a": 3.966, "b": 4.044, "c": 16.376}, "sites": [["Y", "2a", 0, 0, 0], ["Y", "2b", 0.5, 0, 0.2104], ["Fe", "2a", 0, 0, 0.7876], ["Ni", "2b", 0.5, 0, 0.4293], ["Si", "2a", 0, 0, 0.3569], ["Si", "2a", 0, 0, 0.6485], ["Si", "2b", 0.5, 0, 0.5655], ["Si", "2b", 0.5, 0, 0.858]], "relaxed_in": "r²SCAN", "starting_structure": "a calculated one from the Open Quantum Materials Database"}, "values": {"log_moment_slope_with_log_volume": 2.29, "hydrostatic_bulk_modulus_GPa": 120}, "ground_state": {"method": "r²SCAN", "program": "dft", "energy_above_hull_meV_per_atom": 51, "magnetic_order": "antiferromagnetic"}, "notes_on_the_results": {"notes": ["With 2% less and more volume (steps of 0.02 in ln V), and the shape and atoms relaxed, in the same magnetic order, the pressure changes by +2.51 and −2.30 GPa, which is a bulk modulus of 120 GPa. Each 1% of volume changes a by 0.31%, b by 0.40% and c by 0.29%.", "The integral of the spin density's size, which is 0.25 μB per atom, changes by −4.63% when squeezed and by +4.53% when stretched, so d ln m/d ln V is 2.29.", "Its elastic constants didn't settle whether the structure is mechanically stable, and these results are for it with its symmetry kept."]}, "run_times": {"this_property": ["r²SCAN relaxation in a fixed cell, 6 runs (16 atoms, 384 k-points, spin-polarised): from 36 s to 3.3 min (both of those: 2 steps) on 16 vCPUs, summing to 15 min."]}}